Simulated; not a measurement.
{"formula": "GdSbTe3", "space_group": "R3m", "property": "Mössbauer parameters", "of": {"nucleus": "155Gd"}, "method": {"name": "r²SCAN+rVV10", "program": "dft", "known_error": "In our tests its isomer shifts missed 17 measured ones by 0.02 mm/s on average, of a range of 0.7."}, "notes": ["The parameters are for atoms at rest. Velocities are for the γ ray of 86.5 keV. The coupling is eQVzz, for the ground level's tabulated quadrupole moment Q of +1270 mb (Stone, IAEA, INDC(NDS)-0833, 2021).", "The isomer shift is against a source in SmPd₃, from the density at the nucleus by a straight line that is fitted to the measured shifts of 17 sites. Thirteen of those sites are in closely related silicides, and none is in an oxide. In our tests on three metals, Vzz was 0.4 to 1.6 times the measured one.", "Spin–orbit coupling is left out, which can move the gradients at and beside Gd, Sb and Te. In our tests it moved some heavy elements' by next to nothing, and Bi's in Bi₂Se₃ by over half.", "The gradients are those of the magnetic state, whose order, uneven filling of the orbitals or slight distortion can give a site a gradient or an asymmetry that the structure's symmetry forbids.", "The remaining notes are on the crystal's structure and ground state.", "Without spin–orbit coupling, a narrow gap in r²SCAN+rVV10 of a compound of Sb, Te, Hg or Tl can be too wide as well as too narrow.", "With spin–orbit coupling a gap in r²SCAN+rVV10 is usually too narrow, so it needn't be nearer the real one than the gap without.", "r²SCAN+rVV10 can choose the wrong magnetic order, or give one to a crystal that really has none."], "caution": "The crystal's structure or ground state is in some doubt; see the notes after the results.", "structure": {"cell": {"a": 4.332, "c": 31.125}, "sites": [["Gd", "3a", 0, 0, 0], ["Sb", "3a", 0, 0, 0.2027], ["Te", "3a", 0, 0, 0.3872], ["Te", "3a", 0, 0, 0.6035], ["Te", "3a", 0, 0, 0.8172]], "relaxed_in": "r²SCAN+rVV10", "starting_structure": "a calculated one, made by putting other elements into a structure from the Materials Project or the Crystallography Open Database and relaxing it with the learned potential PET-OMat"}, "values": {"sites": {"Gd": {"isomer_shift_mm_per_s": 0.49, "quadrupole_coupling_mm_per_s": -0.02, "Vzz_1e21_V_per_m2": -0.04, "asymmetry": 0.39, "Vzz_axis": "at 43° to its shortest bond (to Te)"}}}, "ground_state": {"method": "r²SCAN+rVV10", "program": "dft", "energy_above_hull_meV_per_atom": 36, "magnetic_order": "antiferromagnetic", "kind_of_order_is_decided_in_this_method": false}, "notes_on_the_results": {"notes": ["No hyperfine field is given, since in our tests at Eu and Gd its contact part was 3 to 8 times the whole measured field.", "The remaining notes are on the crystal's structure and ground state.", "The magnetic order is undecided, since the lowest states are too close to rank with confidence.", "The ground state's band edges weren't searched for again with spin–orbit coupling, so its gap with that may be too wide."]}, "run_times": {"this_property": ["r²SCAN+rVV10 single point with electric field gradients (20 atoms, 128 k-points, spin-polarised): 4.0 min on 16 vCPUs (Intel Xeon)."]}}